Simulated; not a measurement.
{"formula": "Pt5SnP", "space_group": "P4/mmm", "property": "optical response and colour of a metal", "method": {"name": "r²SCAN", "program": "dft", "known_error": "In our tests on 21 metals, its reflectance near 633 nm missed the measured one by 4 percentage points in the median, but by 19 to 28 in copper, TiN and AuAl₂, and in an earlier test by 38 in VN."}, "notes": ["The spectrum is that of independent particles, without local fields or spin–orbit coupling. The free electrons' damping isn't calculated, but taken as 0.1 eV. The transitions between bands are smeared by 0.1 eV, and their lifetimes, which would smooth peaks and dips, are left out.", "A reflectance is a flat surface's at normal incidence, and the colour is that of its mirror reflection in daylight. They and ε are means over polarisations. The film is free-standing and has that mean ε, and the sunlight is AM1.5G. The sphere is far smaller than the wavelength, and a value for a range is a mean over photon energy. The dip is the lowest clear local minimum from 390 to 750 nm, and its place is only rough.", "The lowest plasmon is taken as the first energy at which ε₁ rises through zero with an ε₂ under 2, or under 5 if that zero is sharp. The strongest peak of energy loss can lie far higher. Over 8 eV ε₁ often grazes zero, so the plasmon can be many eV wide, and another zero could have counted. Its energy hasn't been tested against measurement."], "structure": {"cell": {"a": 3.955, "c": 7.109}, "sites": [["Pt", "1a", 0, 0, 0], ["Pt", "4i", 0, 0.5, 0.2997], ["Sn", "1c", 0.5, 0.5, 0], ["P", "1b", 0, 0, 0.5]], "relaxed_in": "r²SCAN", "starting_structure": "a calculated one from the Materials Project"}, "values": {"unscreened_plasma_energy_of_free_electrons_eV": 4.16, "least_unscreened_plasma_energy_over_polarisations_eV": 3.87, "polarisation_of_plasmon_and_onset": "along c", "lowest_plasmon_eV": 18.24, "interband_onset_eV": null, "reflectance_percent": {"450 nm": 55, "550 nm": 53, "633 nm": 50, "650 nm": 50}, "permittivity_at_633_nm": {"ε1": 7.9, "ε2": 21}, "dip_in_reflectance": {"wavelength_nm": 630, "reflectance_percent": 50}, "interband_ε2": {"0.5 eV": 20, "0.75 eV": 37, "1 eV": 27, "1.25 eV": 28, "1.5 eV": 29, "2 eV": 21, "3 eV": 19, "5 eV": 7.6}, "colour_CIELAB": {"L*": 78, "a*": -2, "b*": -2, "C*": 3}, "sunlight_absorbed_by_an_opaque_piece_percent": 44, "daylight_through_a_10_nm_film_percent": 18, "width_of_hyperbolic_range_eV": 0.0, "absorption_of_a_small_sphere_in_water_um2_per_um3": {"400 to 700 nm": 11, "700 to 1350 nm": 4.4}, "mean_interband_ε2_from_800_to_2500_nm": 29}, "ground_state": {"method": "r²SCAN", "program": "dft", "energy_above_hull_meV_per_atom": 19, "magnetic_order": "none"}, "notes_on_the_results": {"notes": ["The DFT code found the electrons' ground state again for the spectrum, with its own PAW datasets, at the structure that an earlier build had relaxed. The spectrum's ε₁ includes, at each photon energy, the part from the empty bands above those that are summed, and from the atoms' cores where their datasets allow that.", "The free electrons' plasma energy is 4.16 eV (3.9 across c and 4.7 along c). The plasmon is given for light polarised along c, where the crystal conducts best. That polarisation's ε₁ first rises through zero at 0.57 eV, but with an ε₂ of 26 that is too damped to count as a plasmon. The lowest zero that is sharp, or has little loss, is the plasmon at 18.24 eV.", "Up to 8 eV, the mean ε₂ of the transitions between bands has local peaks of 37 at 0.8 eV and 25 at 2.4 eV. For light polarised along c, the ε₂ of the transitions between bands is already over 1 at 0.3 eV, the lowest energy that is looked at, so no onset is given. A clear window, in which it stays under 1 just above the plasmon, is looked for only where the plasmon lies under 5 eV.", "At 633 nm, depending on the polarisation, it reflects 51% across c and 48% along c, a contrast of 3 points.", "The absorption of a small sphere of it in water has no strong, clear peak between 0.5 and 5 eV, but rises to 50 μm² per μm³ by 5 eV. The sphere's plasmon needs ε₁ near −3.5 and a small ε₂.", "From 6.47 eV to 7.59 eV, ε₁ is negative for one polarisation and positive for another, and that is the widest of several such stretches. But to count as hyperbolic it has to be larger in size than ε₂ in both, and no such range is 0.05 eV wide. Within that stretch it comes nearest at 6.83 eV, where ε is −0.49 + 7.5i across c and 0.53 + 8.2i along c.", "ε₁ only grazes zero at the plasmon of 18.24 eV, so a small change in ε₁ would remove that crossing. At energies just above the plasmon it stays under 0.03, and it turns negative again at 18.41 eV. Its widest positive stretch after that is from 21.96 eV to the spectrum's end, at 24.00 eV."]}, "run_times": {"this_property": ["r²SCAN single point with independent-particle optics (7 atoms, 512 k-points, 60 empty bands, k·p interpolation between the k-points): 91 s on 16 vCPUs (Intel Xeon)."]}}